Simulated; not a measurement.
{"formula": "Ba2InGa", "space_group": "P4/mmm", "property": "plasma frequency and Fermi velocity", "method": {"name": "r²SCAN", "program": "The DFT code and BoltzTraP2 26.3.1", "known_error": "In our tests on 28 metals, its plasma frequencies missed the measured ones by 13% in the median and were mostly too high, most of all in the magnets Fe and FeSn, at 1.7 and 2.6 times the measured."}, "notes": ["BoltzTraP2 interpolated the bands from 1152 irreducible k-points. The sums over the Fermi surface are at 300 K, without spin–orbit coupling. The plasma frequency is Drude's, unscreened. All electrons are taken to have one mean free path λ, which isn't calculated. Correlations that make electrons heavier are left out.", "These are the figures of the magnetic order that is given, and can change much with that order.", "The remaining notes are on the crystal's structure and ground state.", "r²SCAN can give a metal moments that are too large, or that the real one lacks, and can choose the wrong order."], "caution": "Some of these results are doubtful; see the notes after them.", "values": {"plasma_frequency_eV": 0.63, "rms_fermi_velocity_1e5_m_per_s": 3.36, "resistivity_times_mean_free_path_1e-16_ohm_m2": 462, "lowest_plasma_frequency_eV": 0.63, "highest_plasma_frequency_eV": 0.64, "resistivity_times_mean_free_path_along_best_axis_1e-16_ohm_m2": 452, "resistivity_times_mean_free_path_along_worst_axis_1e-16_ohm_m2": 484}, "structure": {"cell": {"a": 4.192, "c": 8.416}, "sites": [["Ba", "2g", 0, 0, 0.2612], ["In", "1c", 0.5, 0.5, 0], ["Ga", "1d", 0.5, 0.5, 0.5]], "relaxed_in": "r²SCAN", "starting_structure": "a calculated one from the Alexandria database"}, "ground_state": {"method": "r²SCAN", "program": "dft", "energy_above_hull_meV_per_atom": 89, "magnetic_order": "antiferromagnetic"}, "notes_on_the_results": {"notes": ["The plasma frequency is 0.64 eV in the ab plane and 0.63 along c, with a root mean square of 0.63. On their own k-mesh, these sums have 0.050 states per eV and atom at the Fermi level.", "The resistivity times λ is 452 × 10⁻¹⁶ Ω m² in the ab plane and 484 along c, with a harmonic mean of 462.", "In this method it has few carriers, whose number rests on a slight overlap of the bands, so these figures are only rough."]}, "run_times": {"this_property": ["r²SCAN single point with band energies, 9 runs (8 atoms, 294 k-points, spin-polarised): from 7 s (bands at 39 k-points) to 68 s (bands at 320 k-points) on 16 vCPUs, summing to 4.2 min.", "BoltzTraP2, band interpolation and Boltzmann transport, 5 runs (8 atoms, 16 bands): from 4 s (39 irreducible k-points) to 12 s (1,152 irreducible k-points) on 4 vCPUs (AMD EPYC), summing to 35 s.", "Together these used 70 vCPU-minutes."]}}